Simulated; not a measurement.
{"formula": "Sc6NiAl2", "space_group": "P-62m", "property": "electric field gradients and quadrupole couplings", "method": {"name": "r²SCAN", "program": "our DFT code", "known_error": "In our tests on 74 crystals, none a known magnet or with a U, 83 quadrupole couplings lay typically 10% from the measured ones, but small ones can be far off, and in four salts with nearly degenerate d orbitals Fe's Mössbauer splittings were mostly 1.6 to 3 times too large."}, "notes": ["The gradients are for atoms at rest. Vzz is the tensor's principal value of largest size. A coupling is the size of eQVzz/h, for the isotope's tabulated quadrupole moment Q (Stone, IAEA, INDC(NDS)-0833, 2021). A site's number counts its element's sites in the structure's order.", "The gradient at Ni is less sure than the known error says. In our repeats of gradients over 0.3 × 10²¹ V/m² that passed our other checks, our DFT code's and VASP's sizes differed by over a quarter at 17 of 48 sites of Ni and 12 of 44 of Ir, against 4% of all others.", "The gradients are those of the magnetic state, whose order, uneven filling of the orbitals or slight distortion can give a site a gradient or an asymmetry that the structure's symmetry forbids. Where it makes a site's atoms differ, the largest is given. An NQR line leaves out the hyperfine field of that order, which would split it.", "The remaining notes are on the crystal's structure and ground state.", "r²SCAN can give a metal moments that are too large, or that the real one lacks, and can choose the wrong order."], "caution": "Some of these results are doubtful; see the notes after them.", "structure": {"cell": {"a": 7.993, "c": 3.418}, "sites": [["Sc", "3f", 0.398, 0, 0], ["Sc", "3g", 0.7549, 0, 0.5], ["Ni", "1a", 0, 0, 0], ["Al", "2d", "1/3", "2/3", 0.5]], "relaxed_in": "r²SCAN", "starting_structure": "a calculated one from the Open Quantum Materials Database"}, "values": {"sites": {"Sc1": {"Vzz_1e21_V_per_m2": -2.31, "asymmetry": 0.18, "isotope": "45Sc", "quadrupole_coupling_size_MHz": 12.3, "highest_NQR_line_MHz": 2.63}, "Sc2": {"Vzz_1e21_V_per_m2": -1.09, "asymmetry": 0.5, "isotope": "45Sc", "quadrupole_coupling_size_MHz": 5.79, "highest_NQR_line_MHz": 1.21}, "Ni": {"Vzz_1e21_V_per_m2": 8.15, "asymmetry": 0.0, "isotope": "61Ni", "quadrupole_coupling_size_MHz": 31.9, "highest_NQR_line_MHz": 16.0}, "Al": {"Vzz_1e21_V_per_m2": 3.3, "asymmetry": 0.0, "Vzz_axis": "along c", "isotope": "27Al", "quadrupole_coupling_size_MHz": 11.7, "highest_NQR_line_MHz": 3.51}}}, "ground_state": {"method": "r²SCAN", "program": "our DFT code", "energy_above_hull_meV_per_atom": 23, "magnetic_order": "ferromagnetic"}, "notes_on_the_results": {"notes": ["By Löwdin's projections, Al's p orbital along the axis of Vzz holds 0.77 electrons, and the two across it 1.06 each on average. These counts move charge from anions to cations, so they compare only between sites with like neighbours, and to about 0.03 electron. In our tests such counts followed large changes of a gradient, but not always those of about 10%.", "At Sc1, Sc2 and Ni, a coarser mesh of k-points may change the gradient by up to a quarter, or by 0.04 × 10²¹ V/m² where it is small."]}, "run_times": {"this_property": ["Our DFT code, r²SCAN single point with electric field gradients, 2 runs (9 atoms, spin-polarised): 48 s (1,216 k-points) and 1.7 min (2,904 k-points) on 16 vCPUs (AMD EPYC).", "Our DFT code, r²SCAN single point (9 atoms, 720 k-points, spin-polarised): 48 s on 16 vCPUs (AMD EPYC).", "Together these used 53 vCPU-minutes."]}}